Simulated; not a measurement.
{"formula": "Ga2O3", "space_group": "C2/m", "property": "relaxed structure and ground state", "method": {"name": "r²SCAN+D4", "program": "dft", "in_general": "The crystal is relaxed with density functional theory in a plane-wave PAW code, using r²SCAN+D4, with spin. That is r²SCAN, a meta-GGA functional, with the D4 correction for dispersion forces. DFT starts from a learned potential's guess (PET-MAD or PET-OMat) where that lies near the starting structure, and from the starting structure too where the guess goes far. A few collinear magnetic orders are tried wherever a moment survives, and the relaxation keeps the starting symmetry unless such an order lowers it. All this is at 0 K, for perfectly ordered crystals, without zero-point energy, spin–orbit coupling or a Hubbard U. D4 adds an attraction between pairs of atoms, whose strength goes by their elements, their numbers of neighbours and their estimated charges, and a term for triples. For many elements the pairs' strength can change abruptly with the number of neighbours, which put steps of up to 40 meV per atom in the energies of their measured crystals as we scaled the cells. Such steps turned up with Be, Na, Mg, K, Ca, Cr, Mn, Fe, Co, Ni, Rb, Sr, Tc, Ru, Pd, In, Sn, Cs, Ba, Eu, Re, Os, Tl and Pb, though seldom with some of them. Smaller ones, of up to about 7 meV per atom, also turned up with some of the other elements, most often Mo and W."}, "structure": {"cell": {"a": 12.204, "b": 3.031, "c": 5.795, "beta": 103.82}, "sites": [["Ga", "4i", 0.0908, 0, 0.295], ["Ga", "4i", 0.3411, 0, 0.1858], ["O", "4i", 0.1652, 0, 0.6091], ["O", "4i", 0.1731, 0, 0.0628], ["O", "4i", 0.4963, 0, 0.7556]], "relaxed_in": "r²SCAN+D4", "starting_structure": "a measured one from the Crystallography Open Database", "before_relaxation": {"space_group": "C2/m", "cell": {"a": 12.214, "b": 3.037, "c": 5.798, "beta": 103.83}, "sites": [["Ga", "4i", 0.0905, 0, 0.2946], ["Ga", "4i", 0.3413, 0, 0.186], ["O", "4i", 0.1645, 0, 0.6098], ["O", "4i", 0.1733, 0, 0.0632], ["O", "4i", 0.4959, 0, 0.7566]]}}, "values": {"volume_Å3_per_atom": 10.41, "density_g_per_cm3": 5.98, "formation_energy_eV_per_atom": -2.14, "band_gap_eV": 3.1, "least_direct_gap_eV": 3.13, "magnetic_order": "none"}, "measured": ["Measured at 273 K: a = 12.214 Å, b = 3.037 Å, c = 5.798 Å and β = 103.83° (Åhman et al., Acta Crystallographica C, 1996; COD 2004987). The relaxed volume is 0.3% smaller. In the measured cell, the relaxed fractional coordinates put every atom within 0.01 Å of its measured place."], "notes_on_the_results": {"notes": ["Relaxed Ga₂O₃: space group C2/m, 10 atoms in the primitive cell, 10.41 Å³ per atom, 5.98 g/cm³", "Neighbours: Ga1 has 4 O (3 at 1.83 and 1 at 1.86 Å) [GaO₄ tetrahedron, angles 106 to 120°]. Ga2 has 6 O at 1.93 to 2.07 Å [GaO₆ octahedron, angles 81 to 103°]. O1 has 3 Ga (1 at 1.83 and 2 at 1.94 Å). O2 has 4 Ga (1 at 1.86, 1 at 2.00 and 2 at 2.07 Å). O3 has 3 Ga (2 at 1.83 and 1 at 1.93 Å). The shortest Ga–Ga distance is 3.03 Å.", "Formation energy: −2.140 eV per atom, from α-Ga (space group Cmce) and O₂ molecules.", "Magnetism: no moments survive from a start with parallel spins.", "Band gap (r²SCAN+D4): 3.10 eV, indirect, from a point near k = (1, 0.1, −0.5) to Γ. The least direct gap is 3.13 eV, at Γ. Here k is in the reciprocal axes of the conventional cell."]}, "run_times": {"this_calculation": ["r²SCAN+D4 single point, 2 runs (10 atoms): 10 s (405 k-points) and 17 s (96 k-points, spin-polarised) on 4 vCPUs.", "r²SCAN+D4 relaxation (10 atoms, 96 k-points, 5 steps): 18 s on 4 vCPUs (Intel Xeon).", "r²SCAN+D4 single point with band energies, 3 runs (10 atoms, 96 k-points): from 5 s (bands at 34 k-points) to 40 s (bands at 179 k-points) on 4 vCPUs (Intel Xeon), summing to 63 s.", "Together these used 7.2 vCPU-minutes."]}}